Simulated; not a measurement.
{"material": "amorphous SiO₂/largely crystalline HfO₂ with an oxide layer of 75% Lu and 25% V", "family": "dipole layers between amorphous silica and largely crystalline hafnia", "design": {"dopant": "Lu", "codopant": "V", "share": 25}, "added_cations_1e14_per_cm2": {"Lu": 5.44, "V": 1.81}, "method": "Learned potentials made this structure. NEP89 quenched the two films, and PET-MAD relaxed them, and then, with every mass set to 25 u, melted the middle of the stack at 5000 K, held it at 3200 K for 4.5 ps, cooled it to 1400 K in 9 ps and then to 100 K, and relaxed it. r²SCAN at 500 eV (PAW, Γ point, dipole correction) then relaxed it for up to 12 steps, towards 0.12 eV/Å. Atoms tagged 0 stayed where the potentials put them, and those tagged 2 moved as one body. The undoped stacks' and crystalline oxides' values were calculated beforehand in the DFT code, with the same PAW files. A threshold shift is the vacuum step of a blank, which is the same stack with a layer of HfO₂, less this stack's.", "check_against_measurements": "This method missed its check: for six elements, differences between mean shifts were 0.32 V off, where 0.25 was allowed and predicting no change gives 0.44. That supports a large change's direction, and not its size. The other quantities are unchecked. No measured shift was compared for Lu. No measured shift was compared for V.", "limits": "There is no silicon channel, gate metal or fixed charge, and the layer was put at the interface by hand. The potentials have no explicit long-range electrostatics. PET-MAD's energies favour large dipoles more than r²SCAN's do, so it probably exaggerates differences between layers. The slab's free faces can set its gap. The melt's height is fixed by an assumed volume for each oxide, which the added thickness mostly repeats.", "note": "This is one small glass. Its step scatters from glass to glass by 0.6 to 1.2 V, depending on the layer, so only the mean of many is a prediction. A state's shares are as the DFT code divides it among the atoms, and another division would give other shares.", "zero_of_the_shifts": "The blank only adds HfO₂ to HfO₂, which should shift nothing, yet its vacuum step lies 0.26 ± 0.05 V from that of the stack with no layer, for an unknown cause. So the zero of these shifts is unsure by about that much, and those from the blank were mostly more negative than the measured ones. This layer's mean shift is negative from the blank and positive from the stack with no layer, so the calculation doesn't show which way it moves a threshold.", "threshold_shift_of_all_cells_V": {"mean": -0.107, "standard_error": 0.081, "cells": 127, "mean_from_the_stack_with_no_layer": 0.166}, "r2SCAN": {"vacuum_step_hafnia_less_silica_eV": -1.034, "slab_gap_eV": 1.284, "highest_filled_state_shares": {"O": 0.91, "Si": 0.0, "Hf": 0.04, "V": 0.0, "Lu": 0.04}, "lowest_empty_state_shares": {"O": 0.26, "Si": 0.0, "Hf": 0.01, "V": 0.72, "Lu": 0.01}, "threshold_shift_V": -0.232, "largest_force_left_eV_per_angstrom": 0.112, "dopants": {"Lu": {"effective_coordination_number": 5.61, "oxygen_bond_angstrom": 2.22, "share_of_its_oxygens_on_Si": 0.6, "share_of_its_oxygens_on_Hf": 0.24}, "V": {"effective_coordination_number": 3.97, "oxygen_bond_angstrom": 1.721, "share_of_its_oxygens_on_Si": 0.33, "share_of_its_oxygens_on_Hf": 0.33}}, "Si_O_Si_bridges": 40, "oxygens_on_one_Si": 16, "O_O_bonds": 0}, "structure_from_the_learned_potentials": {"cell_angstrom": [10.5, 10.5, 29.0], "elements": "O O Si O O O O O O Si Si O Si Si Si O O O Si O O O Si O O O Si Si O O Si O O O Si O Si O O Si O O O O O Si O Si O Si Si O O Si Si Si O O O O O Si O O O O Si Si O O O O Hf O O Hf Hf O O Hf O O O Hf O O O O O O O O O Hf O O O Hf Hf O O Hf O Hf O O Hf O Hf O Hf O O O Hf O Hf Hf O O O O O Hf Hf O Hf Hf Hf Hf O O O O O O Hf O O O O Hf O O V O O O O Lu O O V O O Lu O Lu Lu O O O O O Lu Lu", "tags": "0111101110000010111110111110000101101110001000100110001101101110110101012112212111112221121122221122211112222121211112222211211211111122112222221111111111111111111111", "positions_angstrom": [[4.499, 5.243, 7.982], [1.448, 4.041, 11.654], [5.209, 3.438, 11.598], [7.74, 2.776, 16.779], [10.213, 8.448, 12.223], [5.368, 9.921, 7.812], [5.168, 1.96, 12.053], [8.738, 10.039, 10.663], [8.121, 6.258, 10.991], [0.792, 3.009, 8.633], [7.914, 2.068, 6.358], [8.447, 5.785, 8.492], [2.76, 0.124, 5.618], [0.438, 2.083, 5.848], [8.407, 7.015, 9.59], [2.792, 8.955, 5.204], [4.026, 7.376, 14.38], [9.843, 7.805, 9.723], [0.187, 8.699, 13.758], [9.6, 3.904, 12.612], [0.777, 10.054, 10.302], [0.823, 3.657, 5.463], [6.674, 5.908, 11.641], [6.363, 0.488, 9.805], [6.517, 4.303, 11.964], [2.492, 0.782, 11.956], [0.006, 3.325, 11.424], [3.788, 9.513, 8.006], [1.086, 4.467, 7.914], [6.609, 2.054, 5.353], [2.963, 7.455, 6.035], [5.614, 6.142, 10.364], [4.731, 3.863, 5.728], [0.271, 2.498, 18.134], [4.552, 5.212, 9.573], [4.02, 1.155, 5.199], [2.64, 5.084, 11.667], [1.812, 9.114, 13.6], [7.323, 8.264, 9.428], [8.201, 5.135, 7.035], [9.337, 1.757, 5.605], [6.716, 5.608, 6.466], [6.396, 9.375, 11.754], [8.079, 3.522, 7.062], [2.84, 0.066, 7.237], [6.01, 0.874, 8.228], [4.844, 3.668, 10.03], [5.057, 2.26, 5.886], [9.622, 5.495, 6.264], [7.199, 9.613, 10.392], [5.648, 0.767, 14.733], [3.342, 8.028, 7.512], [1.396, 0.926, 5.158], [5.08, 5.308, 6.453], [1.416, 0.97, 10.773], [9.54, 3.726, 14.274], [7.493, 1.018, 7.549], [1.78, 2.078, 9.621], [6.416, 6.731, 12.962], [1.676, 6.366, 6.052], [3.08, 5.548, 10.196], [6.833, 3.53, 15.622], [10.16, 3.411, 9.813], [4.261, 6.503, 5.655], [3.614, 9.832, 9.586], [7.941, 3.947, 14.53], [0.707, 5.04, 6.402], [10.05, 9.082, 10.729], [0.707, 1.94, 7.43], [0.248, 1.726, 11.743], [5.08, 1.998, 7.499], [3.617, 10.138, 18.087], [9.011, 4.702, 22.303], [5.438, 10.133, 20.136], [4.452, 7.566, 18.487], [3.759, 2.115, 23.409], [7.259, 2.116, 23.411], [3.951, 8.412, 12.036], [5.508, 6.064, 23.784], [5.616, 9.191, 17.832], [2.055, 2.232, 19.982], [0.115, 7.571, 17.925], [3.439, 5.022, 18.099], [9.022, 3.738, 18.246], [0.255, 8.838, 22.027], [9.012, 3.259, 23.833], [3.759, 8.837, 22.024], [2.369, 7.625, 16.741], [7.044, 7.989, 18.683], [3.763, 6.116, 21.825], [5.386, 2.151, 19.551], [10.33, 4.785, 15.192], [7.254, 8.836, 22.026], [9.004, 9.95, 22.31], [7.257, 6.117, 21.825], [9.005, 0.816, 23.783], [0.25, 10.152, 18.27], [0.215, 1.062, 19.692], [5.507, 9.954, 22.313], [7.264, 3.587, 22.017], [2.008, 3.257, 23.827], [8.931, 8.94, 18.444], [5.556, 5.391, 20.154], [1.947, 3.655, 18.558], [9.135, 4.873, 20.098], [0.26, 6.118, 21.824], [5.512, 4.704, 22.302], [5.508, 0.819, 23.79], [0.256, 7.361, 23.413], [8.99, 10.264, 20.157], [3.758, 7.362, 23.413], [8.697, 2.261, 19.549], [9.003, 8.505, 23.838], [1.938, 4.925, 20.185], [7.039, 1.089, 19.744], [9.1, 7.436, 19.963], [7.39, 6.231, 19.636], [0.258, 2.114, 23.407], [2.007, 6.062, 23.78], [3.762, 3.586, 22.015], [2.007, 0.815, 23.78], [0.255, 0.867, 21.824], [3.006, 2.036, 15.007], [3.725, 6.172, 19.706], [7.254, 7.361, 23.414], [2.603, 5.244, 15.54], [1.865, 8.869, 18.294], [2.007, 9.949, 22.308], [0.869, 6.259, 16.161], [0.236, 6.342, 19.666], [0.151, 7.451, 14.732], [1.975, 10.195, 20.145], [7.084, 0.048, 14.652], [1.998, 7.463, 19.734], [3.765, 0.867, 21.826], [2.007, 8.504, 23.836], [3.756, 0.993, 19.717], [4.718, 10.422, 13.73], [7.255, 0.867, 21.827], [0.26, 3.587, 22.013], [5.504, 8.508, 23.842], [2.011, 4.701, 22.302], [9.008, 6.064, 23.782], [5.51, 3.261, 23.828], [2.965, 7.814, 13.165], [0.384, 5.026, 17.978], [5.814, 2.41, 14.817], [1.907, 0.068, 16.088], [2.195, 6.347, 12.564], [4.502, 0.031, 11.402], [5.624, 4.634, 15.819], [5.661, 8.237, 16.119], [3.241, 0.986, 16.443], [3.919, 4.309, 12.447], [7.232, 0.025, 18.055], [3.946, 3.917, 14.66], [3.169, 2.167, 17.694], [4.244, 6.543, 16.511], [8.804, 0.505, 15.751], [7.726, 5.226, 17.988], [4.969, 0.453, 16.228], [8.85, 9.154, 16.53], [10.131, 10.133, 14.241], [10.106, 2.218, 14.637], [1.303, 0.977, 13.898], [5.983, 8.53, 13.876]]}, "structure_after_r2SCAN": {"cell_angstrom": [10.5, 10.5, 29.0], "elements": "O O Si O O O O O O Si Si O Si Si Si O O O Si O O O Si O O O Si Si O O Si O O O Si O Si O O Si O O O O O Si O Si O Si Si O O Si Si Si O O O O O Si O O O O Si Si O O O O Hf O O Hf Hf O O Hf O O O Hf O O O O O O O O O Hf O O O Hf Hf O O Hf O Hf O O Hf O Hf O Hf O O O Hf O Hf Hf O O O O O Hf Hf O Hf Hf Hf Hf O O O O O O Hf O O O O Hf O O V O O O O Lu O O V O O Lu O Lu Lu O O O O O Lu Lu", "tags": "0111101110000010111110111110000101101110001000100110001101101110110101012112212111112221121122221122211112222121211112222211211211111122112222221111111111111111111111", "positions_angstrom": [[4.499, 5.243, 7.982], [1.367, 3.95, 11.676], [5.199, 3.38, 11.54], [7.515, 2.651, 16.634], [10.179, 8.406, 12.029], [5.368, 9.921, 7.812], [5.143, 1.91, 12.022], [8.722, 10.051, 10.559], [8.088, 6.269, 10.951], [0.792, 3.009, 8.633], [7.914, 2.068, 6.358], [8.447, 5.785, 8.492], [2.76, 0.124, 5.618], [0.438, 2.083, 5.848], [8.373, 7.026, 9.548], [2.792, 8.955, 5.204], [3.971, 7.287, 14.182], [9.807, 7.818, 9.57], [0.1, 8.582, 13.583], [9.452, 3.786, 12.502], [0.759, 10.053, 10.135], [0.823, 3.657, 5.463], [6.652, 5.855, 11.59], [6.343, 0.49, 9.801], [6.51, 4.245, 11.882], [2.456, 0.715, 11.881], [-0.068, 3.24, 11.37], [3.788, 9.513, 8.006], [1.086, 4.467, 7.914], [6.609, 2.054, 5.353], [2.963, 7.455, 6.035], [5.547, 6.099, 10.361], [4.731, 3.863, 5.728], [0.066, 2.368, 17.846], [4.52, 5.146, 9.558], [4.02, 1.155, 5.199], [2.563, 4.99, 11.594], [1.721, 9.021, 13.468], [7.277, 8.259, 9.387], [8.201, 5.135, 7.035], [9.337, 1.757, 5.605], [6.716, 5.608, 6.466], [6.401, 9.334, 11.717], [8.079, 3.522, 7.062], [2.84, 0.066, 7.237], [6.01, 0.874, 8.228], [4.856, 3.6, 9.969], [5.057, 2.26, 5.886], [9.622, 5.495, 6.264], [7.182, 9.605, 10.354], [5.513, 0.674, 14.608], [3.342, 8.028, 7.512], [1.396, 0.926, 5.158], [5.08, 5.308, 6.453], [1.417, 0.933, 10.679], [9.343, 3.575, 14.145], [7.493, 1.018, 7.549], [1.806, 2.105, 9.602], [6.396, 6.645, 12.927], [1.676, 6.366, 6.052], [3.005, 5.402, 10.111], [6.636, 3.43, 15.482], [10.122, 3.362, 9.763], [4.261, 6.503, 5.655], [3.571, 9.839, 9.564], [7.747, 3.8, 14.382], [0.707, 5.04, 6.402], [10.031, 9.09, 10.567], [0.707, 1.94, 7.43], [0.209, 1.639, 11.65], [5.08, 1.998, 7.499], [3.38, 10.02, 17.831], [8.777, 4.565, 22.011], [5.226, 10.006, 19.83], [4.231, 7.458, 18.261], [3.526, 1.978, 23.116], [7.026, 1.979, 23.118], [3.878, 8.318, 11.817], [5.274, 5.927, 23.492], [5.405, 9.089, 17.661], [1.828, 2.107, 19.712], [-0.089, 7.449, 17.662], [3.22, 4.898, 17.828], [8.847, 3.63, 17.992], [0.022, 8.702, 21.735], [8.778, 3.123, 23.54], [3.525, 8.701, 21.732], [2.18, 7.511, 16.484], [6.807, 7.855, 18.479], [3.529, 5.979, 21.533], [5.173, 2.011, 19.274], [10.1, 4.629, 15.086], [7.02, 8.7, 21.734], [8.77, 9.814, 22.018], [7.023, 5.981, 21.533], [8.771, 0.679, 23.491], [-0.042, 10.06, 17.932], [-0.028, 0.931, 19.402], [5.273, 9.817, 22.021], [7.03, 3.451, 21.725], [1.774, 3.12, 23.534], [8.691, 8.758, 18.181], [5.328, 5.242, 19.863], [1.735, 3.528, 18.292], [8.904, 4.729, 19.828], [0.026, 5.981, 21.532], [5.278, 4.567, 22.01], [5.274, 0.682, 23.497], [0.022, 7.224, 23.121], [8.771, 10.118, 19.886], [3.524, 7.225, 23.121], [8.518, 2.127, 19.29], [8.769, 8.369, 23.546], [1.714, 4.794, 19.912], [6.847, 0.978, 19.463], [8.878, 7.286, 19.69], [7.164, 6.079, 19.357], [0.024, 1.978, 23.115], [1.773, 5.925, 23.488], [3.528, 3.449, 21.723], [1.774, 0.678, 23.488], [0.021, 0.73, 21.532], [2.854, 1.861, 14.796], [3.499, 6.045, 19.429], [7.02, 7.225, 23.122], [2.402, 5.119, 15.298], [1.609, 8.758, 18.008], [1.773, 9.812, 22.016], [0.688, 6.13, 15.935], [0.031, 6.217, 19.405], [0.004, 7.279, 14.472], [1.715, 10.061, 19.835], [6.969, 0.007, 14.53], [1.772, 7.34, 19.446], [3.531, 0.73, 21.534], [1.773, 8.368, 23.544], [3.531, 0.888, 19.447], [4.608, 10.278, 13.626], [7.021, 0.731, 21.535], [0.026, 3.45, 21.721], [5.271, 8.372, 23.55], [1.777, 4.564, 22.01], [8.774, 5.927, 23.49], [5.276, 3.125, 23.536], [2.912, 7.765, 12.98], [0.19, 4.904, 17.742], [5.618, 2.314, 14.699], [1.709, -0.078, 15.903], [2.124, 6.29, 12.438], [4.491, -0.022, 11.371], [5.436, 4.547, 15.656], [5.503, 8.124, 15.966], [3.064, 0.818, 16.251], [3.872, 4.239, 12.342], [7.083, -0.116, 17.797], [3.77, 3.762, 14.516], [2.974, 2.048, 17.449], [4.071, 6.441, 16.281], [8.7, 0.324, 15.656], [7.574, 5.14, 17.691], [4.824, 0.348, 16.092], [8.564, 8.886, 16.256], [10.001, 9.978, 14.118], [9.921, 2.077, 14.493], [1.147, 0.865, 13.75], [5.969, 8.44, 13.825]]}, "run_times": ["melt and quench of 2 cells with the learned potential PET-MAD, 64 runs (166 atoms): 2,154 to 5,784 s each on 4 vCPUs (AMD EPYC, Intel Xeon).", "r²SCAN relaxation, 128 runs (166 atoms): 105 to 1,331 s each on 16 vCPUs (AMD EPYC, Intel Xeon).", "HSE06 single point, 4 runs (166 atoms): 448 to 877 s each on 16 vCPUs (AMD EPYC, Intel Xeon)."]}